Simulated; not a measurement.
{"formula": "LaAl2", "space_group": "Fd-3m", "property": "dilute substitutional solute", "of": {"solute": "S"}, "method": {"name": "r²SCAN supercell, relaxed in a fixed cell and corrected for its strain", "program": "our DFT code", "known_error": "In pure non-magnetic metals, plain r²SCAN missed 22 measured heats of solution by 0.13 eV on average and up to 0.5, 32 changes of volume by 0.6 Å³ and up to 3.8, with transition metals' the worst, and 18 bindings with a vacancy by 0.07 eV and up to 0.2, and all three heats at saturation were 0.3 to 0.7 eV too high; no compound was checked."}, "notes": ["One atom of S took the place of one of Al or La in a supercell of 48 atoms that repeats every 11.5 Å, and the atoms were relaxed in the fixed cell. Each of two unlike sites was calculated."], "caution": "The crystal's structure or ground state is in some doubt; see the notes after the results.", "structure": {"origin_choice": 2, "cell": {"a": 8.134}, "sites": [["La", "8a", 0.125, 0.125, 0.125], ["Al", "16d", 0.5, 0.5, 0.5]], "relaxed_in": "r²SCAN", "starting_structure": "a calculated one from the Materials Project"}, "values": {"replaces": "Al", "heat_of_solution_from_its_element_eV": -1.03, "chemical_potential_of_the_replaced_atom_for_that_heat_from_its_element_eV": -0.69, "heat_of_solution_at_saturation_eV": 3.21, "change_of_volume_Å3_per_solute_atom": -1.7, "strongest_binding_with_a_neighbouring_vacancy_that_is_not_rare_at_that_chemical_potential_eV": 0.45, "that_vacancy_is_of": "Al"}, "ground_state": {"method": "r²SCAN", "program": "our DFT code", "energy_above_hull_meV_per_atom": 0, "magnetic_order": "none"}, "notes_on_the_results": {"notes": ["Its heat of solution on Al is −1.03 eV, counted from orthorhombic S₈ (space group Fddd), so dissolving it gives off heat. That is for the growth of the host that favours the solute most, with a chemical potential, counted from the element at 0 K, of −0.69 eV for Al, in equilibrium with solid LaAl from the Materials Project. The heat would be 0.15 eV on La, in the growth that favours each. So those differences needn't be site preferences. The S prefers the site of Al to that of La by 1.97 eV where the host is grown poorest in Al, and the site of Al to that of La by 0.78 eV where it is poorest in La. At saturation the heat on Al is 3.21 eV, with chemical potentials, counted from the elements at 0 K, of −3.84 eV for S and −0.30 eV for Al, in equilibrium with solid LaAl₃ from the Materials Project and solid LaS from the Materials Project. The higher the heat at saturation, the less dissolves.", "With the S on Al, relaxing moves the nearest atoms: 6 Al by 0.13 Å outwards; 6 La by 0.08 Å inwards. The S stays on the site, and as nearest neighbours has 6 Al at 3.01 Å and 6 La at 3.29 Å. By the cell's stress and the host's bulk modulus, each atom of S would shrink the crystal by 1.7 Å³, or 7% of a mean atom's volume. This state has no moments, and no run started with one on the solute.", "On La the S would change the volume by +4.1 Å³, and has 4 La at 3.00 Å and 12 Al at 3.51 Å.", "Its binding energy with a vacancy of Al at 2.88 Å is 0.45 eV, so they attract. There the S, which is on Al, moves 0.31 Å towards the empty site. With other neighbours it is 0.47 eV for La at 3.37 Å. Each is counted from the solute and the vacancy in cells of their own, with every cell corrected for its strain. A lone vacancy takes 1.15 eV on Al and 1.97 eV on La, in the growth for which the heat of solution is given. A kind that takes over 0.3 eV more than the cheapest is rare, and its binding doesn't count.", "No site between the atoms was calculated. Each cell was relaxed again after the S, or a lone vacancy's neighbour, had been pushed 0.3 Å off its place, so that no symmetry could hold it. That gained no more than 0.02 eV. A lower form may still have been missed. Zero-point motion and the entropy of vibrations are left out.", "The remaining notes are on the crystal's structure and ground state.", "Only estimates put some other structures of this formula higher, so one may still be lower. They rest partly on a stored DFT result in VASP's r²SCAN, shifted by a fit to the scale of our DFT code's r²SCAN, and partly on a structure that a learned potential relaxed, and DFT didn't."]}, "run_times": {"this_property": ["Choice of a supercell: 3 s on 16 vCPUs (AMD EPYC).", "Our DFT code, r²SCAN single point, 3 runs (6 atoms, 10×10×10 k-mesh): 8 to 9 s each on 4 vCPUs (AMD EPYC), summing to 25 s.", "Our DFT code, r²SCAN single point, 7 runs (5×5×5 k-mesh): from 20 s to 2.0 min (both of those: 48 atoms) on 16 vCPUs (AMD EPYC), summing to 6.5 min.", "Our DFT code, r²SCAN relaxation in a fixed cell, 19 runs (16 k-points): from 11 s (48 atoms, 3 steps) to 62 s (47 atoms, 9 steps) on 16 vCPUs (AMD EPYC), summing to 8.4 min.", "Together these used 4.0 vCPU-hours.", "Its runs, timed or not, include those on the perfect crystal, but not any shared ones behind its elements' energies and its competing phases."]}}